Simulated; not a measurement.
{"formula": "SmCoGa2", "space_group": "Cmmm", "property": "relaxed structure and formation energy", "method": {"name": "r²SCAN", "program": "our DFT code", "known_error": "On magnetic metals in our tests, it missed measured formation enthalpies by 0.08 eV per atom and volumes by 2% on average. Its competing phases and elements may have used one too. Put on one zero, their energies agreed within 0.13 meV per atom in nine of ten, but about one magnetic run in fifty ended in another state."}, "notes": ["A learned potential took the relaxation's first steps, and DFT finished it. No distortion of lower symmetry was looked for, except any that an order of spins or orbitals brings, so the crystal may be unstable against one.", "The hull is built from a list of measured and predicted phases of these elements, in the same method. Most of those were relaxed by a learned potential and then loosely by DFT, which in a few left the potential's cell as it was.", "The states at the Fermi level are averaged over about 0.1 eV.", "A label such as Ga1 counts that element's sites, in the structure's order.", "Our list of phases has no other structure of this formula, so none was compared.", "Sm is calculated as trivalent, with its 4f electrons held in the core, so their moment and levels are left out. Its PAW file is pslibrary's, regenerated with an added f projector that was set by agreement with VASP.", "Holding 4f in the core leaves false steps in formation energy from one lanthanide to the next. The energy above the hull mostly cancels these steps. r²SCAN puts the magnetic metals Cr, Fe and Co too low in energy beside many of their compounds, so one that has been made can seem unstable, most of all where that element is among its competing phases. In our tests, the formation energies of CoSb, Co₂P, Zr₂Co, HfCo₂, FeGe, FeSi and Cr₃Si lay about 0.1 to 0.2 eV per atom above measured ones, but those of Pt's alloys with Cr or Fe (CrPt₃, FePt, FePt₃ and Fe₃Pt) lay about as far below. A frozen 4f shell overstates the lanthanides' contraction. In our r²SCAN tests against measured cells, insulators' volumes were typically 2% too large with Pr or Nd and 1 to 2% too small with Dy to Tm, against 0.5% too large with Y, La or Lu.", "r²SCAN can give a metal moments that are too large, or that the real one lacks, and can choose the wrong order."], "caution": "Some of these results are doubtful; see the notes after them.", "values": {"formation_energy_eV_per_atom": -0.541, "energy_above_hull_meV_per_atom": 67, "band_gap_eV": 0.0, "states_at_fermi_level_per_eV_per_atom": 0.53, "unenhanced_sommerfeld_coefficient_mJ_per_K2_per_mol_of_atoms": 1.25, "density_g_per_cm3": 7.8, "volume_Å3_per_atom": 18.55, "magnetic_order_without_4f_moments": "antiferromagnetic", "kind_of_order_is_decided_in_this_method": true, "net_moment_without_4f_moments_μB_per_formula_unit": 0.0, "dimensions_of_bonding": 3, "is_polar": false, "nearest_neighbours_Å": {"Co–Ga": 2.4, "Sm–Ga": 3.11}, "neighbours": {"Sm": "10 Ga at 3.11 to 3.31 Å and 4 Co at 3.17 Å", "Co": "5 Ga (1 at 2.40, 2 at 2.41 and 2 at 2.42 Å), 1 Co at 2.55 Å and 4 Sm at 3.17 Å", "Ga1": "4 Co at 2.41 Å, 4 Ga at 2.90 Å and 4 Sm at 3.27 Å", "Ga2": "4 Co at 2.42 Å, 4 Ga at 2.90 Å and 4 Sm at 3.26 Å", "Ga3": "1 Co at 2.40 Å, 2 Ga at 2.53 Å and 6 Sm (4 at 3.11 and 2 at 3.31 Å)"}, "lowest_mixture_of_other_formulas": [{"formula": "SmGa2", "space_group": "P6/mmm", "share_of_atoms": 0.75, "formation_energy_eV_per_atom": -0.811, "structure_is_from": "the Materials Project"}, {"formula": "Co", "share_of_atoms": 0.25}], "energy_above_that_mixture_meV_per_atom": 67}, "structure": {"cell": {"a": 4.115, "b": 17.623, "c": 4.092}, "sites": [["Sm", "4i", 0, 0.3557, 0], ["Co", "4j", 0, 0.0723, 0.5], ["Ga", "2a", 0, 0, 0], ["Ga", "2c", 0.5, 0, 0.5], ["Ga", "4j", 0, 0.2083, 0.5]], "relaxed_in": "r²SCAN", "before_relaxation": {"source": "a calculated one from the Materials Project", "space_group": "Cmmm", "cell": {"a": 4.104, "b": 17.53, "c": 4.09}, "sites": [["Sm", "4i", 0, 0.3574, 0], ["Co", "4j", 0, 0.0725, 0.5], ["Ga", "2a", 0, 0, 0], ["Ga", "2c", 0.5, 0, 0.5], ["Ga", "4j", 0, 0.2077, 0.5]]}}, "notes_on_the_results": {"notes": ["The formation energy is relative to rhombohedral Sm, ferromagnetic fcc Co (lower in r²SCAN than its usual form) and α-Ga.", "The relaxed crystal is itself among the listed phases, one from the Materials Project, and the Materials Project or the COD lists a sample in its space group.", "In its magnetic order, a distortion strains the crystal by up to 0.2% and shifts atoms by up to 0.01 Å, which is averaged out in the structure that is given."]}, "run_times": {"relaxation_and_ground_state": ["The learned potential PET-OMat, first guess at the structure, which DFT may not use (8 atoms): 8 s on 4 vCPUs (AMD EPYC).", "Our DFT code, r²SCAN single point, 6 runs (8 atoms): from 11 s (320 k-points, light settings) to 33 s (320 k-points, spin-polarised, light settings) on 4 vCPUs (AMD EPYC), summing to 2.2 min.", "Our DFT code, r²SCAN single point, 13 runs (spin-polarised): from 11 s (16 atoms, 160 k-points, light settings) to 64 s (16 atoms, 192 k-points, light settings) on 16 vCPUs (AMD EPYC), summing to 5.0 min.", "Our DFT code, r²SCAN relaxation, 7 runs: from 11 s (8 atoms, 576 k-points, 4 steps) to 47 s (16 atoms, 147 k-points, spin-polarised, 6 steps) on 16 vCPUs (AMD EPYC), summing to 2.4 min.", "Our DFT code, r²SCAN single point, 3 runs (16 atoms, spin-polarised, light settings): from 30 s to 3.6 min (both of those: 160 k-points) on 16 vCPUs (AMD EPYC), summing to 4.8 min.", "Our DFT code, r²SCAN single point with band energies (16 atoms, 288 k-points, bands at 219 k-points, spin-polarised): 51 s on 16 vCPUs (AMD EPYC).", "Together these used 3.6 vCPU-hours."]}}